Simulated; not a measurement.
{"formula": "CuO", "space_group": "C2/m", "property": "orbital make-up of the electronic states", "method": {"name": "r²SCAN+U (U = 3 eV on Cu), with Löwdin's projections of the states", "program": "our DFT code", "known_error": "In our tests on eleven compounds of Cr to Ni, VASP's U, which acts on other orbitals than our DFT code's, gave the d states 1 to 9 points more of the valence edge, in one made the lowest empty state another band's, and moved the d states' centre up by up to 0.4 eV and the anion's p down by up to 0.6 in the five where those were compared, while another choice of orbitals often changes a share by 10 to 60% of itself."}, "notes": ["Our DFT code projects the states on free atoms' orbitals, made orthogonal by Löwdin's method, and our own script averages over energy, so counts and shares are approximate.", "A shell's centre is the mean energy of the middle 80% of its filled states, over all its element's atoms, and its marks are the means around their 10% and 90% points. Its count includes its share of the bonds, so a formally empty shell has one too.", "What a shell has below the lowest energy that is counted, as in the 2s bands of N, O and F, is left out, so its count can be short.", "Energies are from the valence-band top, and states are counted down to −12 eV. A shell may have gaps between its marks, so its centre is a mean and needn't be a level. Weight in a distant band can pull a mark far out, and the centre too.", "The U lowers the filled states of the shell that it acts on and raises the empty ones, so these figures depend on its size.", "The shares of the highest filled and the lowest empty state are means over any states that are degenerate with them. Those within 0.3 eV can differ, since a flatter band nearby can outweigh that state.", "The rest of the states lies in shells that aren't named, such as most elements' outer s, or in no orbital, as between the atoms. Most metals' empty p shells aren't projected on, so their neighbours' counts and shares take in part of that weight.", "The remaining notes are on the crystal's structure and ground state.", "In our tests on ten oxides and oxychlorides of divalent Cu, the gap in r²SCAN with a U missed measured ones by 0.4 eV on average, and was from 1.0 too narrow to 0.4 too wide.", "r²SCAN+U can choose the wrong magnetic order, or give one to a crystal that really has none."], "caution": "The crystal's structure or ground state is in some doubt; see the notes after the results.", "structure": {"cell": {"a": 5.459, "b": 2.867, "c": 5.524, "beta": 114.92}, "sites": [["Cu", "2a", 0, 0, 0], ["Cu", "2d", 0, 0.5, 0.5], ["O", "4i", 0.1712, 0, 0.7596]], "relaxed_in": "r²SCAN+U (U = 3 eV on Cu)", "starting_structure": "a calculated one from the Alexandria database"}, "values": {"filled_shells": {"Cu 3d": {"electrons_per_atom": 9.2, "centre_eV": -4.26, "lower_mark_eV": -6.5, "upper_mark_eV": -2.4}, "O 2p": {"electrons_per_atom": 5.2, "centre_eV": -4.02, "lower_mark_eV": -7.0, "upper_mark_eV": -1.4}}, "shares_within_0.3_eV_of_the_valence_band_top_percent": {"O 2p": 68, "Cu 3d": 31, "the rest": 2}, "shares_within_0.3_eV_of_the_conduction_band_bottom_percent": {"Cu 3d": 65, "O 2p": 20, "the rest": 16}, "shares_of_the_highest_filled_state_percent": {"O 2p": 70, "Cu 3d": 29, "the rest": 1}, "shares_of_the_lowest_empty_state_percent": {"Cu 3d": 68, "O 2p": 13, "the rest": 19}}, "ground_state": {"method": "r²SCAN+U", "program": "our DFT code", "energy_above_hull_meV_per_atom": 77, "magnetic_order": "antiferromagnetic"}, "notes_on_the_results": {"notes": ["The remaining notes are on the crystal's structure and ground state.", "The crystal lies 77 meV per atom above another structure of this formula, one from the Materials Project in space group C2/c. That structure was calculated in its measured magnetic order, which our search of orders doesn't reach.", "The electrons with a U may settle in several states, and this is the lowest that a search found in this cell."]}, "run_times": {"this_property": ["Our DFT code, r²SCAN+U single point with density of states (8 atoms, 360 k-points, 2,299-point k-mesh for the density of states, spin-polarised): 19 s on 16 vCPUs (AMD EPYC)."]}}